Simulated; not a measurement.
{"formula": "Sr2RhPd4Sb3", "space_group": "P-4m2", "property": "Bader charges", "method": {"name": "r²SCAN, with Bader's analysis of the density", "program": "our DFT code", "known_error": "In our tests on over 100 crystals, our DFT code's and VASP's mean charges of an element differed by 0.01 e in the median, and by about 0.3 e at most, in perchlorates, where our DFT code's match a calculation with all the electrons."}, "notes": ["Sites are numbered by element in the order of the structure's list, and are given only where an element's atoms differ by 0.05 e or more.", "A Bader charge is not an oxidation state: in a salt it's usually smaller, and in an alloy it also counts how the atoms share the space.", "Our own script averages the atoms' charges, and gives any maximum of the density on a bond between two like atoms of a non-metal or metalloid to those atoms.", "Electrons between the atoms, as in an electride, count as an atom's unless the density has a maximum there.", "The values leave out spin–orbit coupling."], "values": {"mean_charges_e": {"Sr": 1.42, "Rh": -0.37, "Pd": -0.6, "Sb": -0.03}, "charges_of_unlike_sites_e": {"Pd1": -0.51, "Pd2": -0.5, "Pd3": -0.69, "Sb1": 0.03, "Sb2": -0.05}, "mean_basin_volumes_Å3": {"Sr": 18.8, "Rh": 21.3, "Pd": 21.6, "Sb": 25.0}}, "structure": {"cell": {"a": 4.436, "c": 11.192}, "sites": [["Sr", "2g", 0, 0.5, 0.2411], ["Rh", "1a", 0, 0, 0], ["Pd", "1c", 0.5, 0.5, 0.5], ["Pd", "1d", 0, 0, 0.5], ["Pd", "2g", 0, 0.5, 0.8643], ["Sb", "1b", 0.5, 0.5, 0], ["Sb", "2g", 0, 0.5, 0.6317]], "relaxed_in": "r²SCAN", "starting_structure": "a calculated one from the Alexandria database"}, "ground_state": {"method": "r²SCAN", "program": "our DFT code", "energy_above_hull_meV_per_atom": 113, "magnetic_order": "none"}, "run_times": {"this_property": ["Our DFT code, r²SCAN single point with Bader charges (10 atoms, 384 k-points): 42 s on 4 vCPUs (AMD EPYC)."]}}